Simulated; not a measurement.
{"formula": "SnTa3S6", "space_group": "P6_3/mcm", "property": "optical response and colour of a metal", "method": {"name": "r²SCAN", "program": "dft", "known_error": "In our tests on 21 metals, its reflectance near 633 nm missed the measured one by 4 percentage points in the median, but by 19 to 28 in copper, TiN and AuAl₂, and in an earlier test by 38 in VN."}, "notes": ["The spectrum is that of independent particles, without local fields or spin–orbit coupling. The free electrons' damping isn't calculated, but taken as 0.1 eV. The transitions between bands are smeared by 0.1 eV, and their lifetimes, which would smooth peaks and dips, are left out.", "A reflectance is a flat surface's at normal incidence, and the colour is that of its mirror reflection in daylight. They and ε are means over polarisations. The film is free-standing and has that mean ε, and the sunlight is AM1.5G. The sphere is far smaller than the wavelength, and a value for a range is a mean over photon energy. The dip is the lowest clear local minimum from 390 to 750 nm, and its place is only rough.", "The lowest plasmon is taken as the first energy at which ε₁ rises through zero with an ε₂ under 2, or under 5 if that zero is sharp. The strongest peak of energy loss can lie far higher. Over 8 eV ε₁ often grazes zero, so the plasmon can be many eV wide, and another zero could have counted. Its energy hasn't been tested against measurement."], "structure": {"cell": {"a": 5.791, "c": 14.584}, "sites": [["Sn", "2b", 0, 0, 0], ["Ta", "2a", 0, 0, 0.25], ["Ta", "4c", "1/3", "2/3", 0.25], ["S", "12k", 0.3351, 0, 0.1436]], "relaxed_in": "r²SCAN", "starting_structure": "a calculated one from the Materials Project"}, "values": {"unscreened_plasma_energy_of_free_electrons_eV": 2.37, "least_unscreened_plasma_energy_over_polarisations_eV": 0.66, "polarisation_of_plasmon_and_onset": "across c", "lowest_plasmon_eV": 20.58, "interband_onset_eV": 0.4, "reflectance_percent": {"450 nm": 35, "550 nm": 33, "633 nm": 37, "650 nm": 37}, "permittivity_at_633_nm": {"ε1": 12, "ε2": 8.2}, "dip_in_reflectance": {"wavelength_nm": 520, "reflectance_percent": 32}, "interband_ε2": {"0.5 eV": 6.7, "0.75 eV": 1.8, "1 eV": 2.1, "1.25 eV": 1.7, "1.5 eV": 2.0, "2 eV": 8.2, "3 eV": 8.6, "5 eV": 12}, "colour_CIELAB": {"L*": 65, "a*": 3, "b*": -1, "C*": 4}, "sunlight_absorbed_by_an_opaque_piece_percent": 67, "daylight_through_a_10_nm_film_percent": 46, "width_of_hyperbolic_range_eV": 0.19, "absorption_of_a_small_sphere_in_water_um2_per_um3": {"400 to 700 nm": 8.0, "700 to 1350 nm": 2.0}, "mean_interband_ε2_from_800_to_2500_nm": 2.5}, "ground_state": {"method": "r²SCAN", "program": "dft", "energy_above_hull_meV_per_atom": 0, "magnetic_order": "none"}, "notes_on_the_results": {"notes": ["The free electrons' plasma energy is 2.37 eV (2.9 across c and 0.7 along c). The plasmon is given for light polarised across c, where the crystal conducts best. That polarisation's ε₁ first rises through zero at 0.86 eV, but with an ε₂ of 2.5 that is too damped to count as a plasmon. With such a loss a zero counts only if its width is under a fifth of its energy, and this one's width is 0.22 eV, which depends on the assumed damping. The lowest zero that is sharp, or has little loss, is the plasmon at 20.58 eV.", "Up to 8 eV, the mean ε₂ of the transitions between bands has 5 peaks, of which the lowest in energy and the most prominent are 7.1 at 0.5 eV, 8.0 at 2.0 eV, 11 at 3.4 eV and 12 at 5.0 eV. For light polarised across c, the ε₂ of the transitions between bands first reaches 1 at 0.40 eV. A clear window, in which it stays under 1 just above the plasmon, is looked for only where the plasmon lies under 5 eV.", "At 633 nm, depending on the polarisation, it reflects 38% across c and 33% along c, a contrast of 5 points.", "Between 0.5 and 5 eV, a small sphere of it in water absorbs with its most prominent peak at 0.74 eV, where its cross-section for each volume is 15 μm² per μm³ and ε is −3.2 + 3.7i for the polarisation that absorbs most. By 5 eV that cross-section has risen further, to 28. The sphere's plasmon needs ε₁ near −3.5 and a small ε₂.", "From 0.3 eV, the lowest energy that is looked at, to 0.49 eV the crystal is hyperbolic: ε₁ is negative for one polarisation and positive for another, and in both larger in size than ε₂. The loss matters least at 0.37 eV, where ε is −44 + 16i across c and 20 + 5.4i along c. Its upper end is set by the positive ε₁, and just beyond it ε is 16 + 16i along c."]}, "run_times": {"this_property": ["r²SCAN single point with independent-particle optics (20 atoms, 192 k-points, 150 empty bands): 35 min on 4 vCPUs (AMD EPYC)."]}}